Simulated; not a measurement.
{"material": "amorphous Zr₅₀N₄₀W₁₀", "nominal_atomic_percent": {"N": 40.0, "W": 10.0, "Zr": 50.0}, "how_its_cells_were_made": "The learned potential PET-MAD-S 1.6 cooled 6 melts of about 100 atoms (starting temperature 3900 to 4400 K) at 91 to 290 K/ps, with its pressure corrected to DFT's, to 45% of their starting temperature, and then to 300 K in a few ps. VASP, in r²SCAN at one k-point, without spin, then relaxed each glass's atoms and volume at 0 K. Springs keep nitrogen atoms from pairing while a cell is hot, so a real melt might lose that nitrogen as gas. So fast a quench leaves more disorder than a real glass has, and the composition may really crystallise or unmix.", "cell": "Number 5 of 6. One cell's values scatter about the glass's.", "atoms_in_the_cell": {"N": 40, "W": 10, "Zr": 50}, "structure": {"method": "A learned potential's quench, relaxed in r²SCAN by VASP.", "cubic_cell_side_angstrom": 11.447, "positions_angstrom": {"N": [[5.83, 9.53, 3.14], [4.51, 6.02, 5.35], [6.67, 9.27, 6.21], [4.33, 0.51, 10.92], [5.16, 3.35, 4.94], [11.11, 7.61, 10.6], [8.95, 9.46, 7.81], [10.68, 8.3, 2.03], [4.76, 0.2, 5.14], [8.9, 3.56, 4.18], [6.49, 8.2, 9.99], [6.21, 1.02, 2.69], [9.57, 2.21, 0.45], [5.09, 3.34, 2.03], [7.62, 8.05, 1.1], [0.52, 0.41, 3.34], [2.03, 9.5, 10.7], [11.28, 10.33, 5.42], [0.23, 4.5, 7.92], [3.81, 7.64, 11.4], [2.85, 5.26, 2.93], [5.7, 6.11, 7.98], [2.03, 2.76, 4.65], [11.42, 3.13, 2.39], [3.64, 8.59, 5.57], [5.37, 11.44, 8.32], [3.78, 3.07, 7.67], [2.48, 11.09, 7.01], [10.55, 5.38, 5.43], [8.63, 11.32, 5.81], [1.33, 5.41, 10.75], [9.97, 5.06, 0.1], [4.19, 4.56, 10.83], [8.26, 7.52, 3.97], [8.95, 6.66, 8.89], [0.82, 7.65, 4.78], [11.0, 1.76, 6.1], [6.83, 5.07, 10.41], [1.31, 8.04, 7.94], [9.49, 10.75, 0.55]], "W": [[10.93, 2.69, 7.97], [2.65, 9.01, 1.19], [6.16, 4.53, 0.85], [2.45, 11.39, 11.29], [7.43, 6.29, 2.37], [8.35, 5.44, 4.71], [0.89, 1.5, 9.84], [1.92, 3.61, 2.76], [2.27, 0.1, 2.39], [8.21, 2.5, 8.27]], "Zr": [[8.88, 9.02, 5.61], [5.37, 8.0, 1.54], [9.35, 5.25, 7.3], [10.43, 11.21, 7.16], [9.4, 3.94, 2.02], [3.25, 4.02, 5.84], [9.97, 0.14, 4.12], [8.65, 2.09, 5.82], [10.49, 8.32, 8.58], [5.44, 1.81, 6.55], [10.85, 5.58, 9.67], [1.92, 7.48, 9.95], [4.22, 1.78, 3.58], [11.33, 6.58, 1.0], [4.97, 5.1, 3.42], [1.47, 10.38, 8.81], [5.08, 6.49, 10.04], [2.25, 4.19, 9.06], [8.1, 6.63, 10.96], [7.62, 9.73, 11.1], [3.82, 9.95, 3.85], [6.91, 2.92, 3.5], [11.14, 1.01, 1.45], [8.07, 0.88, 1.48], [7.24, 7.78, 8.05], [3.81, 6.98, 7.16], [3.78, 2.61, 0.38], [0.42, 3.6, 0.23], [2.71, 7.06, 4.1], [1.51, 9.18, 6.18], [6.27, 0.99, 10.04], [10.46, 6.94, 3.96], [4.53, 10.22, 6.79], [5.24, 11.07, 1.4], [11.21, 9.51, 0.12], [6.76, 11.12, 4.37], [7.43, 10.96, 7.6], [1.46, 0.77, 5.34], [8.77, 9.21, 2.43], [0.7, 6.23, 6.65], [6.07, 7.85, 4.66], [6.22, 4.92, 6.29], [3.5, 1.15, 8.75], [9.67, 0.74, 10.2], [11.16, 3.5, 4.6], [8.47, 3.56, 10.58], [4.55, 9.57, 10.13], [0.48, 9.49, 3.39], [2.96, 5.7, 0.78], [5.54, 3.78, 9.16]]}}, "density": {"method": "The volume that VASP's r²SCAN gave after the learned potential's quench.", "known_error": "Against 31 measured amorphous metals it was 3% high on average, and its root-mean-square error in a change was 9%.", "g_per_cm3": 7.71}, "resistivity": {"method": "Calculated by the Kubo–Greenwood formula, in r²SCAN without spin, by our plane-wave PAW DFT code, at 500 eV on a shifted 3×3×3 mesh. The formula's delta function is broadened to a half-width of 0.1 eV at 1/e of its height. The conductivity is averaged over the axes. The structure is VASP's relaxed one, with no thermal motion, so the temperature enters only by the Fermi function. Spin–orbit coupling, localisation beyond the cell, and a real sample's impurities, voids and surfaces are left out.", "known_error": "It narrowly missed our bar on 93 measured amorphous metals with under 40% of Mn, Fe and Co. It was about 10% low on average, and the root-mean-square error of the logarithm was 26% (32% among films), against 53% for one constant. By a split made afterwards, the 71 that are based on transition metals give 21% against 28%, with 83% of clearly different pairs in the right order, where our bar is 85%. All ten that measure over 300 µΩ cm came out at 0.4 to 0.7 of that. Only one of the 93 held nitrogen, and none was a boride or phosphide of an early transition metal.", "cautions": ["Some of these results are doubtful; see the notes after them."], "at_300_k_microohm_cm": 281.0, "at_other_broadenings_microohm_cm": {"0.05 eV": 314.0, "0.2 eV": 272.0, "0.4 eV": 253.0}, "notes_on_the_results": {"cautions": ["In this cell, the program found no broadening at which the conductivity is level at 300 K.", "The ten checked alloys that were calculated at over 200 µΩ cm came out at 0.5 to 1.4 of their measured values, and mostly too low."]}}, "density_of_states": {"method": "Our sums over the same levels, in r²SCAN without spin, by our plane-wave PAW DFT code, each broadened by exp(−x²/s²) with s = 0.15 eV, and counting both spins.", "known_error": "It wasn't checked against measurements. A measured Sommerfeld coefficient is larger than the bare one, by the electrons' coupling to vibrations and spins.", "at_the_fermi_level_per_ev_and_atom": 0.43}, "run_times": ["r²SCAN ground state and Kubo–Greenwood sums in our DFT code (100 atoms): 187 s on 16 vCPUs (AMD EPYC)."]}